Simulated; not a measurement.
{"formula": "YPd3", "space_group": "Pm-3m", "property": "relaxed structure and ground state", "method": {"name": "r²SCAN0", "program": "dft", "in_general": "The crystal is relaxed with density functional theory in a plane-wave PAW code, using r²SCAN0, a hybrid of r²SCAN with a quarter of exact exchange, with spin. DFT starts from a learned potential's guess (PET-MAD or PET-OMat) where that lies near the starting structure, and from the starting structure too where the guess goes far. A few collinear magnetic orders are tried wherever a moment survives, and the relaxation keeps the starting symmetry unless such an order lowers it. All this is at 0 K, for perfectly ordered crystals, without zero-point energy, spin–orbit coupling, a Hubbard U or long-range dispersion forces. Here r²SCAN relaxes each crystal first and searches its magnetic orders. r²SCAN0 then relaxes it again on a coarser k-mesh, and its energy is corrected to the usual mesh by the change that r²SCAN shows between the two. In HSE06, where we tested it, that leaves an error of about 2 meV per atom in an insulator, and up to 20 in a metal. Where both functionals give a crystal no moments and a gap of over 0.15 eV, and r²SCAN shows that the coarser mesh displaces its structure, that is corrected in the same way."}, "notes": ["r²SCAN0 began from r²SCAN's result, and ran on a coarser k-mesh. Its energy is corrected to the usual mesh by the change that r²SCAN shows between the two, which in a metal leaves it uncertain by 5 to 20 meV per atom."], "values": {"volume_Å3_per_atom": 16.98, "density_g_per_cm3": 9.98, "formation_energy_eV_per_atom": -1.056, "band_gap_eV": 0.0, "magnetic_order": "none"}, "structure": {"cell": {"a": 4.08}, "sites": [["Y", "1a", 0, 0, 0], ["Pd", "3c", 0, 0.5, 0.5]], "relaxed_in": "r²SCAN0", "starting_structure": "a measured one from the Crystallography Open Database", "before_relaxation": {"space_group": "Pm-3m", "cell": {"a": 4.068}, "sites": [["Y", "1a", 0, 0, 0], ["Pd", "3c", 0, 0.5, 0.5]]}}, "measured": ["Measured at an unlisted temperature: a = 4.068 Å (Loebich and Raub, Journal of the Less-Common Metals 30, 47, 1973; COD 1522384). The relaxed volume is 0.9% larger."], "notes_on_the_results": {"notes": ["Relaxed YPd₃: space group Pm-3m, 4 atoms in the primitive cell, 16.98 Å³ per atom, 9.98 g/cm³", "Neighbours: Y has 12 Pd at 2.89 Å [cuboctahedron]. Pd has 4 Y at 2.89 Å and 8 Pd at 2.89 Å [cuboctahedron].", "Formation energy: −1.056 eV per atom, from hcp Y (space group P6_3/mmc, antiferromagnetic in the lowest state that our search found in r²SCAN0, unlike the real metal) and fcc Pd (space group Fm-3m, ferromagnetic in the lowest state that our search found in r²SCAN0, unlike the real metal).", "Magnetism: no moments. No lower state with moments came from a search in r²SCAN, or from a start with high spins in r²SCAN0.", "r²SCAN had relaxed the crystal to 17.17 Å³ per atom.", "Band gap (r²SCAN0): none, so it is a metal."]}, "run_times": {"this_calculation": ["r²SCAN single point, 6 runs (4 atoms): from 3 s (500 k-points) to 5 s (3,456 k-points) on 4 vCPUs (AMD EPYC), summing to 26 s.", "r²SCAN relaxation, 2 runs (4 atoms): 5 s (9×9×9 k-mesh, 2 steps) and 13 s (3,456 k-points, 5 steps) on 4 vCPUs (AMD EPYC).", "r²SCAN0 single point, 3 runs (4 atoms, 500 k-points): from 18 s to 61 s (spin-polarised) on 16 vCPUs, summing to 2.0 min.", "r²SCAN0 relaxation (4 atoms, 500 k-points, 4 steps): 60 s on 16 vCPUs (AMD EPYC).", "Together these used 51 vCPU-minutes."]}}